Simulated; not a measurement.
{"formula": "CsCaYBr6", "space_group": "P-31c", "property": "relaxed structure and formation energy", "method": {"name": "r²SCAN+rVV10", "program": "dft"}, "notes": ["A learned potential took the relaxation's first steps, and DFT finished it. No distortion of lower symmetry was looked for, except any that an order of spins or orbitals brings, so the crystal may be unstable against one.", "The hull is built from a list of measured and predicted phases of these elements, in the same method. Most of those were relaxed by a learned potential and then loosely by DFT, which in a few left the potential's cell as it was.", "In our tests the cohesive energies of 22 transition metals missed by 0.4 eV per atom on average, and a compound carries its elements' errors in proportion.", "The formation energy is relative to bcc Cs, fcc Ca, hcp Y (ferromagnetic in r²SCAN+rVV10, unlike the real metal; the moments lower that metal by about 40 meV per Y atom) and solid Br₂.", "Our list of phases has no other structure of this formula, so none was compared.", "The gap of a halide in r²SCAN+rVV10 is typically 25 to 35% too narrow, by our tests."], "structure": {"cell": {"a": 7.403, "c": 15.295}, "sites": [["Cs", "2b", 0, 0, 0], ["Ca", "2c", "1/3", "2/3", 0.25], ["Y", "2d", "2/3", "1/3", 0.25], ["Br", "12i", 0.0085, 0.3843, 0.6424]], "relaxed_in": "r²SCAN+rVV10", "before_relaxation": {"source": "a calculated one from the Alexandria database", "space_group": "P-31c", "cell": {"a": 7.505, "c": 16.035}, "sites": [["Cs", "2b", 0, 0, 0], ["Ca", "2c", "1/3", "2/3", 0.25], ["Y", "2d", "2/3", "1/3", 0.25], ["Br", "12i", 0.0099, 0.3827, 0.6473]]}}, "values": {"formation_energy_eV_per_atom": -2.182, "energy_above_hull_meV_per_atom": 29, "cohesive_energy_eV_per_atom": 3.98, "band_gap_eV": 5.1, "gap_is_direct": false, "least_direct_gap_eV": 5.12, "density_g_per_cm3": 3.39, "volume_Å3_per_atom": 40.33, "magnetic_order": "none", "dimensions_of_bonding": 3, "is_polar": false, "nearest_neighbours_Å": {"Y–Br": 2.8, "Ca–Br": 2.88, "Cs–Br": 3.56}, "neighbours": {"Cs": "6 Br at 3.56 Å [CsBr₆ octahedron, angles 86 to 94°]", "Ca": "6 Br at 2.88 Å [CaBr₆ octahedron, angles 81 to 99°]", "Y": "6 Br at 2.80 Å [YBr₆ octahedron, angles 84 to 99°]", "Br": "1 Y at 2.80 Å, 1 Ca at 2.88 Å and 1 Cs at 3.56 Å"}, "lowest_mixture_of_other_formulas": [{"formula": "Cs3Y2Br9", "space_group": "R-3c", "share_of_atoms": 0.389, "formation_energy_eV_per_atom": -2.172, "structure_is_from": "the Materials Project"}, {"formula": "CaBr2", "space_group": "R-3m", "share_of_atoms": 0.333, "formation_energy_eV_per_atom": -2.298, "structure_is_from": "Alexandria"}, {"formula": "CsY2Br7", "space_group": "Pnma", "share_of_atoms": 0.278, "formation_energy_eV_per_atom": -2.16, "structure_is_by_analogy": true}], "energy_above_that_mixture_meV_per_atom": 29}, "notes_on_the_results": {"notes": ["Through its 6 Br, Ca shares edges with 3 Y. Through its 6 Br, Y shares edges with 3 Ca. That count leaves out Cs.", "The CaBr₂ in the mixture lies 7 meV per atom below a measured form, which is in space group Pnnm (COD 4031227).", "No moments survive from a start with parallel spins.", "The band gap is indirect, from M to a point near k = (0.29, 0.29, 0.44). The least direct gap lies at M. Here k is in the reciprocal axes of the conventional cell."], "on_the_method": {"known_error": "On compounds with a large volume per atom in our tests, it missed measured formation enthalpies by 0.06 eV per atom and volumes by 1.7% on average. Its competing phases and elements may have used any of our builds. Put on one zero, their energies agreed within 0.13 meV per atom in nine of ten, but about one magnetic run in fifty ended in another state."}}, "run_times": {"relaxation_and_ground_state": ["The learned potential PET-MAD, first guess at the structure, which DFT may not use (18 atoms): 21 s on 4 vCPUs (AMD EPYC).", "r²SCAN+rVV10 single point (18 atoms, 18 k-points, spin-polarised): 35 s on 4 vCPUs (Intel Xeon).", "r²SCAN+rVV10 relaxation, 2 runs (18 atoms): 9 s (75 k-points, 2 steps) and 16 s (18 k-points, 8 steps) on 16 vCPUs (Intel Xeon).", "r²SCAN+rVV10 single point with band energies, 2 runs (18 atoms, 18 k-points): 9 s (bands at 31 k-points) and 36 s (bands at 36 k-points) on 16 vCPUs.", "Together these used 22 vCPU-minutes."]}}